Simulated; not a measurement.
{"material": "amorphous Ge₂Sb₂Se₄Te", "nominal_atomic_percent": {"Ge": 22.22, "Sb": 22.22, "Se": 44.44, "Te": 11.11}, "how_its_cells_were_made": "A learned potential (a NEP) cooled 6 melts of about 99 atoms (starting temperature 1200 K) at 0.7 K/ps, under 0.3 GPa, and another, PET-MAD, annealed them. VASP, in r²SCAN+rVV10 without spin, then relaxed each glass's atoms and volume at 0 K. The melts were cooled under a load, which was chosen to bring six trial glasses near their measured densities. So fast a quench leaves more disorder than a real glass has, and the composition may really crystallise or unmix.", "cell": "Number 5 of 6. One cell's values scatter about the glass's.", "atoms_in_the_cell": {"Ge": 22, "Sb": 22, "Se": 44, "Te": 11}, "structure": {"method": "A learned potential's quench, last relaxed in r²SCAN+rVV10 by our DFT code.", "cubic_cell_side_angstrom": 14.439, "positions_angstrom": {"Ge": [[9.52, 3.84, 11.31], [11.13, 4.69, 7.27], [5.33, 12.06, 7.54], [8.39, 1.11, 13.62], [6.16, 6.47, 9.51], [5.21, 9.53, 0.51], [4.06, 0.25, 4.65], [13.58, 2.61, 4.52], [14.18, 11.68, 7.68], [1.62, 0.76, 13.73], [12.37, 2.23, 0.71], [7.67, 8.34, 2.87], [10.11, 4.42, 3.44], [10.62, 13.34, 0.55], [9.88, 12.62, 12.73], [9.36, 14.3, 7.95], [11.52, 4.65, 9.88], [10.21, 10.77, 7.29], [11.46, 5.39, 0.06], [1.62, 13.84, 10.48], [2.23, 7.12, 13.79], [1.89, 9.55, 14.16]], "Sb": [[0.22, 8.69, 10.6], [7.37, 3.03, 7.2], [1.1, 4.8, 10.03], [13.23, 14.16, 7.12], [4.14, 14.39, 11.26], [4.51, 9.5, 9.69], [4.39, 5.59, 5.68], [7.68, 9.42, 6.29], [6.6, 3.19, 2.92], [2.59, 13.64, 1.34], [2.17, 1.74, 2.76], [14.18, 7.84, 2.64], [3.86, 1.38, 8.73], [0.62, 5.55, 5.79], [6.35, 12.86, 2.76], [10.76, 7.22, 10.47], [12.13, 9.76, 13.9], [12.93, 9.53, 4.86], [6.86, 3.17, 11.11], [11.56, 12.38, 10.64], [12.71, 11.98, 3.47], [4.65, 6.25, 0.17]], "Se": [[10.66, 11.41, 1.95], [5.96, 8.06, 13.27], [6.97, 8.67, 9.9], [5.61, 12.04, 9.87], [5.08, 14.33, 0.97], [2.54, 7.24, 5.02], [0.36, 6.22, 0.29], [2.21, 7.04, 11.34], [7.98, 4.7, 4.55], [1.59, 11.77, 9.23], [0.26, 4.32, 3.39], [4.29, 9.99, 7.15], [7.75, 13.62, 12.39], [4.38, 4.39, 3.16], [5.93, 8.58, 4.58], [9.88, 2.53, 6.84], [0.63, 10.54, 12.42], [12.78, 14.24, 0.67], [10.4, 2.0, 12.67], [4.14, 6.78, 8.39], [0.05, 14.06, 12.25], [12.75, 7.64, 12.15], [8.06, 5.37, 8.62], [7.31, 12.15, 6.25], [7.09, 10.6, 1.44], [9.32, 9.48, 4.34], [6.65, 2.67, 13.67], [0.66, 10.1, 1.72], [0.68, 10.76, 5.66], [4.14, 12.29, 3.98], [3.74, 11.07, 13.96], [0.35, 0.56, 4.21], [7.37, 0.95, 8.95], [14.12, 6.43, 8.69], [1.24, 1.22, 8.95], [3.69, 13.81, 7.01], [4.13, 8.05, 2.02], [9.33, 11.99, 9.33], [5.53, 5.35, 11.55], [2.5, 3.93, 6.6], [0.54, 2.51, 0.59], [3.02, 2.12, 12.36], [8.91, 0.4, 1.4], [9.38, 4.57, 1.22]], "Te": [[11.29, 1.99, 3.45], [13.42, 3.84, 11.57], [11.03, 12.97, 5.7], [13.35, 3.17, 7.06], [9.51, 10.02, 12.89], [11.47, 6.23, 4.56], [12.44, 9.82, 8.43], [11.74, 0.54, 9.47], [11.48, 7.83, 1.55], [6.67, 1.01, 4.82], [9.39, 6.17, 12.75]]}}, "density": {"method": "The volume that VASP's r²SCAN+rVV10 gave after the learned potential's quench.", "known_error": "It was about 4% under the measured density in 32 chalcogenide glasses and films.", "g_per_cm3": 5.05}, "thermal_conductivity": {"method": "Calculated by the harmonic theory of Allen and Feldman, in r²SCAN+rVV10 without spin, by our plane-wave PAW DFT code. That relaxed the cell's atoms again at its volume, to 0.003 eV/Å, and found its force constants by perturbation theory, at 300 eV and Γ. They were interpolated to 4×4×4 wavevectors. The long-ranged forces of the Born charges are left out in this cell, and the levels there are smeared by 0.05 eV. A mode's diffusivity sums its couplings to the others by the heat flux, and we gave that sum's delta function a Gaussian's standard deviation of 0.36 meV, which is four spacings of the lower half of the modes. The modes have Bose–Einstein statistics, and the structure is frozen at every temperature. Anharmonicity, the long free paths of sound waves, any electrons' heat and a film's interfaces are left out.", "known_error": "It usually reads low, and it failed its check on changes. For about 35 chalcogenide glasses and films at room temperature, it gave a median of about 0.75 of the measured value, and 0.6 to 1.15 for eight in ten. Most bulk selenides read about 0.7, as did Ge₂Sb₂Te₅, the best-measured film, while one laboratory's films and two Te-rich glasses mostly read high. It followed the changes among bulk Ge–Ga–Se glasses, but among like tellurides it did worse than assuming none. Other temperatures are unchecked, and many such glasses soften or crystallise below 600 K.", "at_300_k_w_per_m_k": 0.142, "along_x_y_and_z_at_300_k_w_per_m_k": [0.123, 0.131, 0.171], "by_temperature_w_per_m_k": {"100 K": 0.131, "150 K": 0.137, "200 K": 0.14, "250 K": 0.141, "300 K": 0.142, "400 K": 0.142, "500 K": 0.143, "600 K": 0.143}, "notes_on_the_results": {"cautions": ["Its response to a field was very uneven, or off by over 10% by the program's estimate, so it was run again without the field."]}}, "run_times": ["r²SCAN+rVV10 relaxation, perturbation theory with a field and Allen–Feldman sums in our DFT code (99 atoms): 1,013 s on 16 vCPUs (AMD EPYC).", "r²SCAN+rVV10 relaxation, perturbation theory and Allen–Feldman sums in our DFT code (99 atoms): 903 s on 16 vCPUs (AMD EPYC)."]}